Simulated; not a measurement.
{"formula": "W3MoTe2Se6", "space_group": "P-6m2", "property": "Bader charges", "method": {"name": "r²SCAN+rVV10, with Bader's analysis of the density", "program": "our DFT code", "known_error": "In our tests on over 100 crystals, our DFT code's and VASP's mean charges of an element differed by 0.01 e in the median, and by about 0.3 e at most, in perchlorates, where our DFT code's match a calculation with all the electrons."}, "notes": ["Sites are numbered by element in the order of the structure's list, and are given only where an element's atoms differ by 0.05 e or more.", "A Bader charge is not an oxidation state: in a salt it's usually smaller, and in an alloy it also counts how the atoms share the space.", "Our own script averages the atoms' charges, and gives any maximum of the density on a bond between two like atoms of a non-metal or metalloid to those atoms.", "The values leave out spin–orbit coupling.", "The remaining notes are on the crystal's structure and ground state.", "The ground state's two gaps alone don't show whether spin–orbit coupling has inverted the bands.", "Without spin–orbit coupling, a narrow gap in r²SCAN+rVV10 of a compound of Sb, Te, Hg or Tl can be too wide as well as too narrow.", "With spin–orbit coupling a gap in r²SCAN+rVV10 is usually too narrow, unless the bands are inverted, so it needn't be nearer the real one than the gap without."], "caution": "The crystal's structure or ground state is in some doubt; see the notes after the results.", "structure": {"cell": {"a": 3.357, "c": 26.837}, "sites": [["W", "1a", 0, 0, 0], ["W", "2h", "1/3", "2/3", 0.2573], ["Mo", "1b", 0, 0, 0.5], ["Te", "2h", "1/3", "2/3", 0.0698], ["Se", "2g", 0, 0, 0.196], ["Se", "2g", 0, 0, 0.3186], ["Se", "2h", "1/3", "2/3", 0.4389]], "relaxed_in": "r²SCAN+rVV10", "starting_structure": "a calculated one from the Alexandria database"}, "values": {"mean_charges_e": {"W": 1.01, "Mo": 1.08, "Te": -0.32, "Se": -0.58}, "charges_of_unlike_sites_e": {"W1": 0.67, "W2": 1.19, "Se1": -0.61, "Se2": -0.59, "Se3": -0.54}, "mean_basin_volumes_Å3": {"W": 15.0, "Mo": 14.1, "Te": 27.8, "Se": 24.6}}, "ground_state": {"method": "r²SCAN+rVV10", "program": "our DFT code", "energy_above_hull_meV_per_atom": 45, "magnetic_order": "none"}, "notes_on_the_results": {"notes": ["The remaining notes are on the crystal's structure and ground state.", "Another structure of this formula, one from the Materials Project in space group P-6m2 too but with its atoms arranged differently, lies 20 meV per atom below the crystal."]}, "run_times": {"this_property": ["Our DFT code, r²SCAN+rVV10 single point with Bader charges (12 atoms, 242 k-points): 59 s on 4 vCPUs (AMD EPYC)."]}}